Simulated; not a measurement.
{"formula": "Ba4SrCa8", "space_group": "R-3m", "property": "surface energy and work function", "of": {"face": "(1 0 -1 1)", "terminations": ["half a plane of Ca, with Sr at 0.44 Å beneath it as cut", "half a plane of Ca, with Ba at 0.42 Å, Ca at 0.87 Å, Ca at 1.29 Å, Ba at 1.73 Å, Ca at 2.16 Å, Ca at 2.60 Å, Ba at 3.02 Å, Ca at 3.46 Å and Ca at 3.88 Å beneath it as cut"]}, "method": {"name": "r²SCAN on a slab", "program": "dft", "known_error": "In our r²SCAN tests, work functions were 0.2 eV too low on average and up to 0.7 (37 faces of 16 crystals), and five elements' mean surface energies within 21% of measurement; compounds' are untested."}, "notes": ["The surface stress is rough: in our test on one face of a metal, it went from 0.8 to 1.9 N/m with the mesh and the thickness.", "The cut leaves half of one plane on each side, and a face that ends in a whole plane can have very different values.", "The cut breaks 13.0 Ba–Ca (3.95 to 4.67 Å), 4.8 Ca–Ca (3.96 to 4.03 Å), 3.0 Sr–Ca (4.02 to 4.10 Å), 2.6 Ba–Sr (4.64 Å) and 1.7 Ba–Ba (4.02 Å) bonds per nm², for the two new faces together.", "The slab's two sides differ, so its energy and stress are their means, and any pair of numbers is in the order of the terminations.", "The slab is bare and stoichiometric. A learned potential (PET-OMat) chose its cut and starting positions, from which r²SCAN relaxed it, with its middle held. A reconstruction may have been missed, and no other thickness was tried."], "caution": "Some of these results are doubtful; see the notes after them.", "structure": {"cell": {"a": 6.541, "c": 52.419}, "sites": [["Ba", "6c", 0, 0, 0.1534], ["Ba", "6c", 0, 0, 0.3849], ["Sr", "3a", 0, 0, 0], ["Ca", "6c", 0, 0, 0.0781], ["Ca", "6c", 0, 0, 0.2322], ["Ca", "6c", 0, 0, 0.3068], ["Ca", "6c", 0, 0, 0.4611]], "relaxed_in": "r²SCAN", "starting_structure": "a calculated one from the Alexandria database", "slab": {"atoms": 52, "thickness_A": 11.3, "surface_cell": {"a": 13.08, "b": 17.88, "gamma": 100.5}}}, "values": {"mean_surface_energy_J_per_m2": 0.49, "work_function_eV": [2.53, 2.52], "mean_tensile_surface_stress_averaged_over_directions_N_per_m": 0.1, "outer_atoms_move_out_from_slab_middle_A": [{"Ca": -0.35}, {"Ca": -0.38}]}, "ground_state": {"method": "r²SCAN", "program": "dft", "energy_above_hull_meV_per_atom": 36, "magnetic_order": "none"}, "notes_on_the_results": {"notes": ["Another cut of this face gives 0.48 J/m², as the mean of its two sides.", "Another cut of this face, which the learned potential puts about as low or lower, wasn't calculated to the end or failed a check."]}, "run_times": {"this_property": ["The learned potential PET-OMat, first guess at the structure, which DFT may not use (13 atoms): 9 s on 4 vCPUs (Intel Xeon).", "The learned potential PET-OMat, screening and relaxations of candidate slabs, 3 runs (at most 112 atoms): from 33 s (1 face) to 4.0 min (17 faces) on 16 vCPUs, summing to 5.3 min.", "r²SCAN relaxation in a fixed cell, 5 runs (cell with vacuum): from 13 s (13 atoms, 36 k-points, 4 steps) to 6.5 min (52 atoms, 9 k-points, 8 steps) on 16 vCPUs (Intel Xeon), summing to 17 min.", "r²SCAN single point, 9 runs: from 11 s (13 atoms, 81 k-points, cell with vacuum) to 7.1 min (52 atoms, 20 k-points, cell with vacuum) on 16 vCPUs (Intel Xeon), summing to 21 min.", "Together these used 11 vCPU-hours.", "These runs were for 5 cuts of its faces together."]}}